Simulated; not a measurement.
{"formula": "WS2", "space_group": "R3m", "property": "Raman spectrum", "method": {"name": "harmonic modes at Γ, from force constants by displacements in r²SCAN+rVV10, and Born charges and Raman tensors by perturbation theory in r²SCAN, with Placzek's formula for a powder's areas at 532 nm and 300 K, off resonance", "program": "The DFT code, with our own scripts for the modes, their symmetries and their areas", "known_error": "In our tests on 40 insulators, half of 110 measured Raman lines were met within 1.4%, and nine in ten within 7%; the line of largest area was the one that is measured strongest in 8 of 10 crystals (whose spectra we took from memory), and no efficiency was set against a measured one."}, "notes": ["Strongest means of largest area. Widths aren't calculated, and a narrow line may stand taller.", "Polar modes are given at their transverse frequencies, with only the Raman area that is scattered near those. Their longitudinal and oblique waves scatter at other frequencies, and are left out of the lines, the total and the shares.", "Stability away from Γ wasn't calculated.", "The values leave out spin–orbit coupling.", "The remaining notes are on the crystal's structure and ground state.", "The gap in r²SCAN+rVV10 is typically 20 to 30% too narrow, by our tests.", "With spin–orbit coupling a gap in r²SCAN+rVV10 is usually too narrow, so it needn't be nearer the real one than the gap without."], "caution": "Some of these results are doubtful; see the notes after them.", "values": {"lines_allowed_by_symmetry": 4, "strongest_line_cm-1": 356, "strongest_line_percent_of_area": 56, "strongest_line_efficiency_1e-9_per_cm_per_sr": 1800, "total_efficiency_1e-9_per_cm_per_sr": 3300, "lines": [{"frequency_cm-1": 299, "symmetry": "E", "area_percent_of_strongest": "<1", "kinetic_energy_and_motion": "S 100%"}, {"frequency_cm-1": 356, "symmetry": "E", "area_percent_of_strongest": 100, "kinetic_energy_and_motion": "S 74%, W 26%"}, {"frequency_cm-1": 427, "symmetry": "A1", "area_percent_of_strongest": 77, "kinetic_energy_and_motion": "S 100%"}, {"frequency_cm-1": 438, "symmetry": "A1", "area_percent_of_strongest": "<1", "kinetic_energy_and_motion": "S 74%, W 26%; stretches W–S"}], "optical_modes_by_where_symmetry_allows_them": {"Raman and infrared": "2A1 + 2E"}, "mean_electronic_permittivity": 10.71}, "measured": ["Measured: electronic permittivity 6.8 (3R, along c, from reflectance at 0.83 um, at liquid-nitrogen temperature).", "Measured: electronic permittivity 6.8 (3R, along c, 77 K, derived from reflectance at 0.83 um, liquid-nitrogen temperature)."], "structure": {"cell": {"a": 3.172, "c": 18.713}, "sites": [["W", "3a", 0, 0, 0], ["S", "3a", 0, 0, 0.2499], ["S", "3a", 0, 0, 0.4168]], "relaxed_in": "r²SCAN+rVV10", "starting_structure": "a measured one from the Crystallography Open Database"}, "ground_state": {"method": "r²SCAN+rVV10", "program": "dft", "energy_above_hull_meV_per_atom": 0, "magnetic_order": "none"}, "notes_on_the_results": {"notes": ["With a least direct gap of only 1.97 eV in r²SCAN+rVV10, the Raman strengths are rough, and in our test a gap of 1.2 eV gave ZnO the wrong strongest line. They grow fast as a gap narrows, so any error in the gap shows in them, and a laser of 2.33 eV that is near the real gap, or above it, gives other strengths, by resonance."]}, "run_times": {"this_property": ["r²SCAN+rVV10 finite-difference Γ-point phonons with their ground state (3 atoms, 338 k-points): 88 s on 4 vCPUs (AMD EPYC).", "r²SCAN DFPT permittivity and Born charges with their ground state (3 atoms, 338 k-points, 2,704-point k-mesh for the field's response in a reduced basis): 98 s on 16 vCPUs (AMD EPYC).", "r²SCAN DFPT Raman tensors and χ⁽²⁾ with their ground state (3 atoms, 7×7×7 k-mesh, 12×12×12 k-mesh for the field's response in a reduced basis): 5.0 min on 16 vCPUs (Intel Xeon).", "Together these used 1.9 vCPU-hours."]}}